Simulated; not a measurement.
{"formula": "HfNi3", "space_group": "P6_3/mmc", "property": "Bader charges", "method": {"name": "r²SCAN, with Bader's analysis of the density", "program": "our DFT code", "known_error": "In our tests on over 100 crystals, our DFT code's and VASP's mean charges of an element differed by 0.01 e in the median, and by about 0.3 e at most, in perchlorates, where our DFT code's match a calculation with all the electrons."}, "notes": ["A Bader charge is not an oxidation state: in a salt it's usually smaller, and in an alloy it also counts how the atoms share the space.", "Our own script averages the atoms' charges, and gives any maximum of the density on a bond between two like atoms of a non-metal or metalloid to those atoms.", "Electrons between the atoms, as in an electride, count as an atom's unless the density has a maximum there.", "The values leave out spin–orbit coupling."], "structure": {"cell": {"a": 5.233, "c": 21.212}, "sites": [["Hf", "2b", 0, 0, 0.25], ["Hf", "4f", "1/3", "2/3", 0.0459], ["Hf", "4f", "1/3", "2/3", 0.6511], ["Ni", "6h", 0.4883, 0.9766, 0.25], ["Ni", "12k", 0.1553, 0.3106, 0.5513], ["Ni", "12k", 0.1679, 0.3358, 0.1496]], "relaxed_in": "r²SCAN", "starting_structure": "a calculated one from the Materials Project"}, "values": {"mean_charges_e": {"Hf": 1.63, "Ni": -0.54}, "mean_basin_volumes_Å3": {"Hf": 12.1, "Ni": 12.7}}, "ground_state": {"method": "r²SCAN", "program": "our DFT code", "energy_above_hull_meV_per_atom": 0, "magnetic_order": "none"}, "run_times": {"this_property": ["Our DFT code, r²SCAN single point with Bader charges (40 atoms, 300 k-points): 1.8 min on 16 vCPUs (Intel Xeon)."]}}